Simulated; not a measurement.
{"formula": "HgAs2", "space_group": "C2/m", "property": "plasma frequency and Fermi velocity", "method": {"name": "r²SCAN+rVV10", "program": "The DFT code and BoltzTraP2 26.3.1", "known_error": "In our tests on 28 metals, its plasma frequencies missed the measured ones by 13% in the median and were mostly too high, most of all in the magnets Fe and FeSn, at 1.7 and 2.6 times the measured."}, "notes": ["BoltzTraP2 interpolated the bands from 3302 irreducible k-points. The sums over the Fermi surface are at 300 K, without spin–orbit coupling. The plasma frequency is Drude's, unscreened. All electrons are taken to have one mean free path λ, which isn't calculated. Correlations that make electrons heavier are left out."], "values": {"plasma_frequency_eV": 2.43, "rms_fermi_velocity_1e5_m_per_s": 7.35, "resistivity_times_mean_free_path_1e-16_ohm_m2": 65.6, "lowest_plasma_frequency_eV": 1.86, "highest_plasma_frequency_eV": 3.25, "resistivity_times_mean_free_path_along_best_axis_1e-16_ohm_m2": 39.4, "resistivity_times_mean_free_path_along_worst_axis_1e-16_ohm_m2": 107}, "structure": {"cell": {"a": 8.097, "b": 3.63, "c": 10.056, "beta": 102.35}, "sites": [["Hg", "4i", 0.1453, 0, 0.0956], ["As", "4i", 0.1367, 0, 0.5847], ["As", "4i", 0.435, 0, 0.2709]], "relaxed_in": "r²SCAN+rVV10", "starting_structure": "a calculated one from the Alexandria database"}, "ground_state": {"method": "r²SCAN+rVV10", "program": "dft", "energy_above_hull_meV_per_atom": 18, "magnetic_order": "none"}, "notes_on_the_results": {"notes": ["The plasma frequency is 3.25 eV at 4° from [101], 1.93 at 17° from [10−1] and 1.86 along b, with a root mean square of 2.43. On their own k-mesh, these sums have 0.10 states per eV and atom at the Fermi level.", "The resistivity times λ is 39.4 × 10⁻¹⁶ Ω m² at 3° from [101], 90.9 at 16° from [10−1] and 107 along b, with a harmonic mean of 65.6."]}, "run_times": {"this_property": ["r²SCAN+rVV10 single point with band energies, 7 runs (6 atoms, 384 k-points): from 9 s (bands at 148 k-points) to 53 s (bands at 3,302 k-points) on 16 vCPUs (AMD EPYC), summing to 2.2 min.", "BoltzTraP2, band interpolation and Boltzmann transport, 3 runs (6 atoms, 3 bands): from 5 s (148 irreducible k-points) to 8 s (1,009 irreducible k-points) on 4 vCPUs (Intel Xeon), summing to 18 s.", "BoltzTraP2, band interpolation and Boltzmann transport (6 atoms, 3 bands, 3,302 irreducible k-points): 75 s on 32 vCPUs (AMD EPYC).", "Together these used 77 vCPU-minutes."]}}